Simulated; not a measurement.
{"property": "adsorption energy", "adsorbate": "SiMe3Cl", "adsorbate_name": "chlorotrimethylsilane", "adsorbate_formula": "C3H9ClSi", "surface": "α-quartz SiO₂(0001) with 9.7 geminal silanols per nm²", "series": ["Adsorption of trimethylsilyl compounds, Me3SiX, on α-quartz SiO₂(0001) with 9.7 geminal silanols per nm², changing the group X", "Adsorption of the methylchlorosilanes on α-quartz SiO₂(0001) with 9.7 geminal silanols per nm², changing the number of Cl", "Adsorption of SiMe3Cl on hydroxylated SiO₂, changing its form and face", "Adsorption of SiMe3Cl on α-quartz SiO₂(0001), changing how the surface is ended"], "definition": "The energy of the slab with one adsorbate, less those of the relaxed clean slab and the free adsorbate, so that a negative one means binding. It has no zero-point, thermal or spin–orbit term.", "method": "Plane-wave PAW DFT, with a dipole correction and Gaussian smearing of 0.01 eV, extrapolated to none. r²SCAN+rVV10 relaxed the slabs at a cutoff of 570 eV with the Γ point. rev-vdW-DF2, RPBE-D3, HSE06-D3 and ωB97M-V are self-consistent single points on those structures, at 510 eV (570 for ωB97M-V). D3 is the dftd3 library's, with zero damping for RPBE and Becke–Johnson damping for HSE06. The free adsorbate is in a box, at Γ, relaxed from a conformer that the learned potential OrbMol chose. The DFT code's cutoffs are the middle of a smooth edge, and its single points have its search for lower electronic states. The slab's runs have no spin, and that with the adsorbate was tested for a magnetic state.", "slab": "The slab was cut from the bulk crystal, with five planes of Si. Its lowest layers are held at the bulk's places, and their cut bonds are capped with OH. Its top was annealed with the learned potential PET-MAD-S 1.6, and r²SCAN+rVV10 then chose among several forms. Its cell has 35 Si, 84 O and 28 H, and one adsorbate on one side, which is 0.70 per nm².", "search": "The learned potential PET-MAD with D3 and another learned potential proposed poses from 240 starts and 48 further moves. DFT took a few steps in 10 trials, and went on to relax 4. The search was for the whole molecule, and didn't look for its reactions, whose products may lie much lower. Starts were put in contact, so a barrier may lie between the gas and a structure here.", "known_errors": "Against 14 measured energies of small molecules on hydroxylated silica, r²SCAN+rVV10 failed our check. It missed them by 0.51 eV on average (95% of their mean), mostly binding too strongly, and changes between like cases by 0.30 eV (326%). The other methods' errors in the energies were 83% in rev-vdW-DF2, 78% in RPBE-D3, 101% in HSE06-D3 and 93% in ωB97M-V. All but one of those cases set a powder against the best site of a small patch of glass, which has deep hollows and strained Si. They leave out additions across a Si–O bond, by a rule made after the first results. On quartz, the one crystal, r²SCAN+rVV10's error was 5%. None of those adsorbates had Cl or Si. In 76 adsorptions of molecules on silicon and, less often, its oxide and nitride, mostly weak ones, the mean differences from our values corrected to CCSD(T) were 8% (0.05 eV) for r²SCAN+rVV10, 10% for rev-vdW-DF2, 12% for ωB97M-V, 15% for RPBE-D3 and 17% for HSE06-D3. In 70 random cases, two searches that were at least as thorough as this one differed by over 0.05 eV in five (by up to 1.2 eV, or about 50%), and in a sixth only one of them found a minimum with the molecule whole. So a lower structure is missed in a few per cent or more. In 25 cases, 1.3 to 2 times the area moved the energy by 0.02 eV on average (1%), and 0.19 at most. In 27 cases on nine crystalline faces, a slab half as thick again moved it by 0.01 eV on average (1%) and 0.08 at most, but on rutile TiO₂(110) the thickness moved it by up to 0.3 eV (12%).", "adsorption_energy_eV": {"r²SCAN+rVV10": -0.4, "rev-vdW-DF2": -0.32, "RPBE-D3": -0.33, "HSE06-D3": -0.4, "ωB97M-V": -0.42}, "agreement": "The 5 functionals agree on the sign. They span 0.10 eV, or 25% of r²SCAN+rVV10's value.", "in_r²SCAN+rVV10": {"geometry": {"about": "A bond here is a distance within 0.4 Å of the sum of two covalent radii, or 0.3 Å with H.", "binding": "No atom of it is within bonding distance of the surface, and it has no ordinary hydrogen bond.", "pair_that_comes_nearest_to_a_bond_ang": {"adsorbate Cl to surface Si": 3.69}, "height_of_its_lowest_Cl_over_the_outermost_O_ang": 2.06, "its_most_changed_bonds_free_and_adsorbed_ang": {"Si–Cl": [[2.081, 2.095]]}, "largest_move_in_the_slab_but_for_H_ang": {"O": 0.07}, "shortest_distance_to_its_periodic_images_ang": 8.71}, "parts_of_the_energy_eV": {"straining_the_slab": 0.02, "straining_the_adsorbate": 0.01, "joining_the_two_in_those_shapes": -0.43}, "rVV10's_term_within_the_whole_eV": -0.26, "bader_charges_e": {"net_on_the_adsorbate's_atoms": 0.02}, "dipole_of_the_free_adsorbate_debye": 2.26, "shift_of_the_vacuum_level_on_adsorption_eV": -0.42, "other_relaxed_structures": [{"binding": "No atom of it is within bonding distance of the surface. It accepts 1 hydrogen bond.", "energy_from_the_same_zero_eV": -0.37}], "structure": {"about": "In Å, from the slab's nearest atom, with z along the outward normal.", "cell_ang": [[12.878, 0.0, 0.0], [-6.439, 11.153, 0.0], [0.0, 0.0, 30.0]], "adsorbate": ["Si -1.52 0.60 3.25", "C -1.06 1.24 4.94", "H -1.32 0.51 5.71", "H 0.01 1.43 5.01", "H -1.58 2.17 5.16", "C -0.56 -0.93 2.83", "H -0.71 -1.69 3.61", "H -0.89 -1.36 1.88", "H 0.51 -0.73 2.76", "C -3.35 0.34 3.09", "H -3.68 -0.39 3.83", "H -3.90 1.26 3.25", "H -3.60 -0.04 2.10", "Cl -0.98 2.11 1.90"], "nearest_atoms_of_the_slab": ["H 0.00 0.00 0.00", "H -2.50 -1.31 -0.19", "O -2.09 -0.43 -0.32", "O -3.74 1.74 -0.07", "H -4.69 1.55 -0.11", "O 0.96 0.15 -0.02", "H 1.27 1.93 -0.09", "O -2.79 -3.06 -0.04", "H -0.94 4.70 0.00", "Si -2.79 0.84 -1.05", "H -3.35 3.49 -0.12", "O -1.52 1.72 -1.53", "O 1.69 2.78 -0.33", "O 0.01 4.92 -0.03", "O -2.94 4.36 -0.32", "O -0.60 -3.04 -1.52", "H -3.74 -3.26 -0.06"]}}, "orbital_levels_from_the_vacuum_eV": {"about": "A thin slab's edges differ from a thick crystal's, and may be those of either face. An empty level within 1.2 eV of the vacuum is left out.", "r²SCAN+rVV10": {"clean_slab_over_the_whole_zone": {"highest_filled": -8.37, "lowest_empty": -1.91}, "free_adsorbate": {"highest_filled": -7.3}, "with_the_adsorbate_on_the_mesh": {"highest_filled": -7.24, "lowest_empty": -1.49, "shares_of_those_on_the_adsorbate": [0.97, 0.02]}}, "HSE06": {"clean_slab_over_the_whole_zone": {"highest_filled": -9.29, "lowest_empty": -1.64}, "free_adsorbate": {"highest_filled": -7.95}, "with_the_adsorbate_on_the_mesh": {"highest_filled": -7.86, "lowest_empty": -1.23, "shares_of_those_on_the_adsorbate": [0.97, 0.04]}}}, "runs_below": "They are those on the slab with its adsorbate, and any that ran out of memory. The references' had like inputs, and are left out with their warnings. The first steps were stopped after six on purpose, which the DFT code can call a failure.", "run_times": ["relaxations with a learned potential, and not DFT (161 atoms): 21 s on one shared H100.", "search for poses with the learned potential PET-MAD-S 1.6.0 and D3 (161 atoms): 1,674 s on 16 vCPUs (AMD EPYC).", "r²SCAN+rVV10 first steps from several poses in the DFT code, 3 runs (161 atoms): 213 to 490 s each on 8 vCPUs (AMD EPYC).", "r²SCAN+rVV10 relaxation, 4 runs (161 atoms): 46 to 115 s each on 8 vCPUs (AMD EPYC, Intel Xeon).", "r²SCAN+rVV10 single point, 3 runs (161 atoms): 139 to 239 s each on 8 vCPUs (AMD EPYC).", "rev-vdW-DF2 and RPBE single points (161 atoms): 42 s on 8 vCPUs (AMD EPYC).", "HSE06 single point (161 atoms): 13 s on one H200.", "ωB97M-V single point (161 atoms): 22 s on one H200."]}